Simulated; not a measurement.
{"formula": "IrAsS", "space_group": "P2_13", "property": "refractive index and optical absorption", "method": {"name": "r²SCAN by independent particles, moved to HSE06's gap, without excitons, local fields, phonons or spin–orbit coupling", "program": "dft", "known_error": "In our tests on 54 crystals with direct gaps over 1.2 eV, it missed the refractive index measured below the gap by 3% on average, while Abbe numbers were about a quarter too high, and absorption near the edge was often only half the measured."}, "notes": ["If p, d or f levels of Ir form a band edge, spin–orbit coupling mixes them, which can brighten a weak or forbidden transition, though not one that parity forbids.", "The onsets share the error of HSE06's gap. In our tests on nine compounds of Pd, Pt or Ir without moments, none an oxide, fluoride or chloride, HSE06 missed the measured gap by 0.3 eV on average, either way.", "Coordinates of k are in the reciprocal axes of the conventional cell.", "The remaining notes are on the crystal's structure and ground state.", "The gap in r²SCAN is typically 20 to 30% too narrow, by our tests."], "caution": "Some of these results are doubtful; see the notes after them.", "structure": {"cell": {"a": 5.811}, "sites": [["Ir", "4a", 0.2531, 0.2531, 0.2531], ["As", "4a", 0.6331, 0.6331, 0.6331], ["S", "4a", 0.8628, 0.8628, 0.8628]], "relaxed_in": "r²SCAN", "starting_structure": "a calculated one from the Materials Project"}, "values": {"refractive_index_at_long_wavelengths": 3.56, "electronic_permittivity": 12.7, "refractive_index_at_589_nm": 3.95, "abbe_number": null, "onset_of_direct_absorption_at_1_per_μm_eV": 2.9, "onset_above_band_gap_eV": 0.44, "onset_of_direct_absorption_at_10_per_μm_eV": 3.08, "direct_absorption_at_589_nm_per_μm": 0, "efficiency_of_an_ideal_solar_cell_0.5_μm_thick_by_direct_absorption_percent": 4.7}, "ground_state": {"method": "r²SCAN", "program": "dft", "energy_above_hull_meV_per_atom": 6, "magnetic_order": "none"}, "notes_on_the_results": {"notes": ["Every transition is moved up by 0.53 eV, which makes the least direct gap 2.89 eV, as in HSE06. The band gap in HSE06 is 2.46 eV, and without phonons nothing is absorbed between the two.", "The transition across r²SCAN's least direct gap, at a point near k = (0.38, 0.32, 0), is weak: its Kane energy 2|p|²/m is 0.20 eV, as a mean over polarisations. The first transition at that point whose mean Kane energy is 1 eV or more lies 0.30 eV higher.", "Up to 10 eV, the mean ε₂, smoothed by 0.1 eV, has peaks of 23 at 3.8 eV and 17 at 5.3 eV.", "The index rises by 0.4025 from 656 to 486 nm, for an Abbe number of 7.3, which doesn't count, since with phonons the crystal would absorb some of that light across its indirect gap.", "Sunlight (AM1.5G) offers 6.7 mA/cm² above the band gap of 2.46 eV, of which a film 500 nm thick on a mirror, with no reflection at its front, absorbs 2.4 by direct transitions. With only the radiative loss of a perfect absorber with that gap, a film's efficiency would be 4.7%. With so indirect a gap a real film also absorbs with a phonon's help, as silicon does, and could be far more efficient.", "Spin–orbit coupling, which is left out, narrows the least direct gap by 0.11 eV, and may move the onsets by as much.", "The remaining notes are on the crystal's structure and ground state.", "The crystal lies 6 meV per atom above another structure of this formula, one built by analogy with a form of IrSbS, in space group Pca2_1."]}, "run_times": {"this_property": ["HSE06 single point with band energies (12 atoms, 54 k-points, bands at 5 k-points): 34 s on 16 vCPUs (AMD EPYC).", "r²SCAN single point with independent-particle optics, 2 runs (12 atoms, 5×5×5 k-mesh): 16 s (1 k-point for the optics, 39 empty bands) and 3.6 min (61 empty bands, k·p interpolation between the k-points) on 4 vCPUs (AMD EPYC).", "Together these used 25 vCPU-minutes."]}}